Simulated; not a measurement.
{"formula": "BiGaSe3", "space_group": "P2_1/m", "property": "band gap under pressure", "method": {"name": "r²SCAN+rVV10, from cells of slightly less and more volume with the shape and atoms relaxed, at 0 K", "program": "dft", "known_error": "In our tests of r²SCAN on nine mostly stiff crystals without moments, the gap's dE/d ln V was on average 1.0 eV from the measured one and its dE/dP 7 meV per GPa, though a soft crystal's error per GPa can be many times that."}, "notes": ["The remaining notes are on the crystal's structure and ground state.", "The ground state's two gaps alone don't show whether spin–orbit coupling has inverted the bands.", "Without spin–orbit coupling, the gap in r²SCAN+rVV10 of a compound of Pb, Bi or Po can be far wider than the real one, as it is in PbTe and Bi₂Te₃.", "With spin–orbit coupling a gap in r²SCAN+rVV10 is usually too narrow, unless the bands are inverted, so it needn't be nearer the real one than the gap without."], "caution": "Some of these results are doubtful; see the notes after them.", "structure": {"cell": {"a": 7.664, "b": 3.89, "c": 10.045, "beta": 89.85}, "sites": [["Bi", "2e", 0.2114, 0.25, 0.0657], ["Ga", "2e", 0.4475, 0.25, 0.6215], ["Se", "2e", 0.01, 0.25, 0.8204], ["Se", "2e", 0.5048, 0.25, 0.8479], ["Se", "2e", 0.7086, 0.25, 0.4728]], "relaxed_in": "r²SCAN+rVV10", "starting_structure": "a calculated one from the Alexandria database"}, "values": {"gap_slope_with_pressure_meV_per_GPa": -70.8, "gap_slope_with_log_volume_eV": 1.69, "least_direct_gap_slope_with_log_volume_eV": -0.97, "hydrostatic_bulk_modulus_GPa": 23.9}, "ground_state": {"method": "r²SCAN+rVV10", "program": "dft", "energy_above_hull_meV_per_atom": 102, "band_gap_eV": 0.7, "band_gap_with_spin_orbit_eV": 0.45, "magnetic_order": "none"}, "notes_on_the_results": {"notes": ["With 2% less and more volume (steps of 0.02 in ln V), and the shape and atoms relaxed, the pressure changes by +0.50 and −0.45 GPa, which is a bulk modulus of 23.9 GPa. Each 1% of volume changes a by 0.39%, b by 0.22% and c by 0.39%, and the angles too.", "The r²SCAN+rVV10 gap changes by −35 meV when squeezed and by +32 meV when stretched, so dE/d ln V is 1.69 eV and dE/dP is −70.8 meV per GPa.", "The least direct gap changes by +18 meV when squeezed and by −21 meV when stretched, so its dE/d ln V is −0.97 eV and its dE/dP is 40.5 meV per GPa.", "In this method a strain lowers the structure's energy, so it is mechanically unstable, and these results are for it with its symmetry kept.", "A slope of under 1 eV in the volume is within the method's error, so even its sign is unsure.", "Spin–orbit coupling may invert the bands, and these values, which leave it out, could then be far off.", "The remaining notes are on the crystal's structure and ground state.", "Another structure of this formula, one from Alexandria in space group Ama2, lies 67 meV per atom below the crystal."]}, "run_times": {"this_property": ["r²SCAN+rVV10 relaxation in a fixed cell, 7 runs (10 atoms, 120 k-points): from 7 s (3 steps) to 24 s (6 steps) on 16 vCPUs, summing to 1.9 min.", "r²SCAN+rVV10 single point with band energies, 3 runs (10 atoms, 72 k-points): from 4 s (bands at 44 k-points) to 6 s (bands at 48 k-points) on 16 vCPUs (AMD EPYC), summing to 14 s.", "Together these used 34 vCPU-minutes."]}}